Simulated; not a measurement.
{"formula": "Zr3Ni4Ge2Si2", "space_group": "Immm", "property": "relaxed structure and formation energy", "method": {"name": "r²SCAN", "program": "dft", "known_error": "On alloys and other crystals with few anions or none in our tests, it missed measured formation enthalpies by 0.05 eV per atom and volumes by 1.5% on average. Its competing phases and elements may have used any of our builds. Put on one zero, their energies agreed within 0.13 meV per atom in nine of ten, but about one magnetic run in fifty ended in another state."}, "notes": ["A learned potential took the relaxation's first steps, and DFT finished it. No distortion of lower symmetry was looked for, except any that an order of spins or orbitals brings, so the crystal may be unstable against one.", "The hull is built from a list of measured and predicted phases of these elements, in the same method. Most of those were relaxed by a learned potential and then loosely by DFT, which in a few left the potential's cell as it was.", "In our tests the cohesive energies of 22 transition metals missed by 0.4 eV per atom on average, and a compound carries its elements' errors in proportion.", "The states at the Fermi level are averaged over about 0.1 eV.", "A label such as Zr1 counts that element's sites, in the structure's order.", "Our list of phases has no other structure of this formula, so none was compared."], "structure": {"cell": {"a": 3.874, "b": 6.43, "c": 12.827}, "sites": [["Zr", "2a", 0, 0, 0], ["Zr", "4j", 0.5, 0, 0.3712], ["Ni", "8l", 0, 0.3017, 0.3187], ["Ge", "4h", 0, 0.2, 0.5], ["Si", "4i", 0, 0, 0.2134]], "relaxed_in": "r²SCAN", "before_relaxation": {"source": "a calculated one from the Open Quantum Materials Database", "space_group": "Immm", "cell": {"a": 3.894, "b": 6.478, "c": 12.906}, "sites": [["Zr", "2a", 0, 0, 0], ["Zr", "4j", 0.5, 0, 0.3716], ["Ni", "8l", 0, 0.3021, 0.3194], ["Ge", "4h", 0, 0.2005, 0.5], ["Si", "4i", 0, 0, 0.2138]]}}, "values": {"formation_energy_eV_per_atom": -0.864, "energy_above_hull_meV_per_atom": 0, "cohesive_energy_eV_per_atom": 5.66, "band_gap_eV": 0.0, "states_at_fermi_level_per_eV_per_atom": 0.19, "unenhanced_sommerfeld_coefficient_mJ_per_K2_per_mol_of_atoms": 0.45, "density_g_per_cm3": 7.38, "volume_Å3_per_atom": 14.52, "magnetic_order": "none", "dimensions_of_bonding": 3, "is_polar": false, "nearest_neighbours_Å": {"Ni–Si": 2.36, "Ni–Ge": 2.42, "Zr–Ge": 2.73, "Zr–Ni": 2.75}, "neighbours": {"Zr1": "4 Ge at 2.73 Å, 2 Si at 2.74 Å, 8 Ni at 3.28 Å and 4 Zr at 3.61 Å", "Zr2": "6 Ni (2 at 2.75 and 4 at 2.82 Å), 2 Si at 2.80 Å, 4 Ge at 2.85 Å and 3 Zr (1 at 3.30 and 2 at 3.61 Å) [2 more Si at 3.39 Å]", "Ni": "3 Si at 2.36 Å, 1 Ge at 2.42 Å, 3 Ni (1 at 2.55 and 2 at 2.70 Å) and 5 Zr (1 at 2.75, 2 at 2.82 and 2 at 3.28 Å)", "Ge": "2 Ni at 2.42 Å, 1 Ge at 2.57 Å and 6 Zr (2 at 2.73 and 4 at 2.85 Å)", "Si": "6 Ni at 2.36 Å and 3 Zr (1 at 2.74 and 2 at 2.80 Å)"}, "shortest_distances_of_other_pairs_Å": {"Ge–Si": 3.87, "Si–Si": 3.87}, "lowest_mixture_of_other_formulas": [{"formula": "ZrNiGe", "space_group": "F-43m", "share_of_atoms": 0.545, "formation_energy_eV_per_atom": -0.855, "structure_is_by_analogy": true}, {"formula": "ZrNi2Si2", "space_group": "I4/mmm", "share_of_atoms": 0.455, "formation_energy_eV_per_atom": -0.844, "structure_is_from": "the Materials Project"}], "energy_above_that_mixture_meV_per_atom": -14}, "notes_on_the_results": {"notes": ["The formation energy is relative to ω-Zr (lower in r²SCAN than its usual form), ferromagnetic fcc Ni, diamond Ge and diamond Si.", "The relaxed crystal is itself among the listed phases, one from OQMD.", "No lower state came from starting with parallel spins.", "It has no gap, as the valence and conduction bands overlap, by at least 0.40 eV."]}, "run_times": {"relaxation_and_ground_state": ["The learned potential PET-OMat, first guess at the structure, which DFT may not use (11 atoms): 8 s on 4 vCPUs (AMD EPYC).", "r²SCAN single point, 4 runs (11 atoms): from 9 s (192 k-points, light settings) to 18 s (192 k-points, spin-polarised, light settings) on 4 vCPUs (AMD EPYC), summing to 55 s.", "r²SCAN single point (11 atoms, 648 k-points): 11 s on 16 vCPUs (AMD EPYC).", "r²SCAN relaxation (11 atoms, 135 k-points, 5 steps): 19 s on 4 vCPUs (AMD EPYC).", "r²SCAN relaxation (11 atoms, 240 k-points, 4 steps): 11 s on 16 vCPUs (AMD EPYC).", "r²SCAN single point with band energies, 2 runs (11 atoms, 288 k-points): 11 s (bands at 210 k-points) and 22 s (bands at 769 k-points) on 16 vCPUs (AMD EPYC).", "r²SCAN single point with band energies, 2 runs (11 atoms, 288 k-points): 16 s (bands at 25 k-points) and 18 s (bands at 27 k-points) on 4 vCPUs (AMD EPYC).", "Together these used 22 vCPU-minutes."]}}